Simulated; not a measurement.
{"formula": "Y2Ni2O7", "space_group": "Fd-3m", "property": "quasiparticle band gap", "method": {"name": "G₀W₀ from r²SCAN with the DFT code's correction for the incomplete basis, without phonons or spin–orbit coupling, but for the values that name the coupling", "program": "The DFT code, with the basis correction from", "known_error": "In our tests on 9 compounds of Fe, Co or Ni, G₀W₀ from r²SCAN with the basis correction and the self-energy's diagonal alone missed 9 measured band gaps by 0.3 eV on average (by 35% in the median) and by 0.4 at worst, and was too wide in 8 and too narrow in 1. Spin–orbit coupling was included in 7 of those tests."}, "notes": ["If the gap lies between d levels of Ni, it is among the least sure in GW, and can change by over 0.5 eV with the functional that GW starts from.", "For the gap with spin–orbit coupling, each band edge is moved as the coupling moves it in r²SCAN."], "values": {"band_gap_eV": 1.35, "gap_type": "indirect", "valence_top_at": "X", "conduction_bottom_at": "Γ", "least_direct_gap_eV": 1.48, "least_direct_gap_at": "Γ", "numerical_error_eV": 0.25, "quasiparticle_weight_at_valence_top": 0.66, "quasiparticle_weight_at_conduction_bottom": 0.66, "gap_between_the_same_states_in_r²SCAN_eV": 0.81, "gap_between_the_same_states_with_bare_exchange_eV": 10.9, "band_gap_with_spin_orbit_eV": 1.34, "least_direct_gap_with_spin_orbit_eV": 1.46}, "structure": {"origin_choice": 2, "cell": {"a": 9.81}, "sites": [["Y", "16c", 0, 0, 0], ["Ni", "16d", 0.5, 0.5, 0.5], ["O", "8a", 0.125, 0.125, 0.125], ["O", "48f", 0.4217, 0.125, 0.125]], "relaxed_in": "r²SCAN+U (U = 2.4 eV on Ni)", "starting_structure": "a calculated one from the Alexandria database"}, "ground_state": {"method": "r²SCAN+U", "program": "dft", "energy_above_hull_meV_per_atom": 66, "band_gap_eV": 0.87, "magnetic_order": "none"}, "notes_on_the_results": {"notes": ["G₀W₀ starts from r²SCAN without the U, whose gap on this structure is 0.81 eV.", "On 64 k-points, with the screening and the empty bands cut off at 100 eV, G₀W₀'s gap is an unconverged 1.57 eV between the final edge states. Extrapolating the mesh, from 27 and 64 points, changes that by 0.00 eV. The DFT code's own correction for the incomplete basis, taken from two further runs on that finer mesh, one without it and one with it and with the program's own choice of bands and screening cutoff, changes it by −0.22 eV. The numerical error is about ±0.25 eV, mostly from the basis. The basis's share of that error isn't measured for this crystal, but is taken as 40% of the correction, and at least 0.25 eV.", "The compact d levels of Ni converge very slowly with the basis in GW, so where they form a band edge, the gap rests on the DFT code's correction for that basis, and may be off by a few tenths of an eV.", "Spin–orbit coupling changes r²SCAN's gap by under 0.02 eV.", "As is usual, this G₀W₀ takes only the self-energy's diagonal, and linearises the quasiparticle equation. The weights Z are from the runs without the basis correction.", "The DFT code gives the quasiparticle levels and their correction for the basis, and our own scripts extrapolate them in k-points and interpolate them onto a denser mesh of k-points."]}, "run_times": {"this_property": ["G₀W₀@r²SCAN quasiparticle energies with their ground state (22 atoms, 3×3×3 k-mesh, 636 bands, 100 eV screening cutoff): 44 s on 4 vCPUs (Intel Xeon).", "G₀W₀@r²SCAN quasiparticle energies with their ground state (22 atoms, 4×4×4 k-mesh, 636 bands, 100 eV screening cutoff): 20 s on 16 vCPUs (Intel Xeon).", "r²SCAN+U single point with band energies (22 atoms, 6×6×6 k-mesh, bands at 3 k-points): 22 s on 4 vCPUs (Intel Xeon).", "G₀W₀@r²SCAN quasiparticle energies without the basis correction, with their ground state (22 atoms, 4×4×4 k-mesh, 636 bands, 100 eV screening cutoff): 66 s on 16 vCPUs (Intel Xeon).", "G₀W₀@r²SCAN quasiparticle energies with the basis correction, with their ground state (22 atoms, 4×4×4 k-mesh, 437 bands, 100 eV screening cutoff): 65 s on 16 vCPUs (Intel Xeon).", "r²SCAN single point, 2 runs (22 atoms): 8 s (4×4×4 k-mesh) and 16 s (6×6×6 k-mesh) on 4 vCPUs (Intel Xeon).", "r²SCAN single point with band energies, 2 runs (22 atoms, 5×5×5 k-mesh): 6 s (bands at 5 k-points) and 10 s (bands at 29 k-points) on 4 vCPUs (AMD EPYC).", "r²SCAN+SOC single point with band energies (22 atoms, 4×4×4 k-mesh, with a search for the band edges over many further k-points): 13 s on 16 vCPUs (Intel Xeon).", "Together these used 51 vCPU-minutes."]}}